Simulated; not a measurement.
{"formula": "SmS", "space_group": "Fm-3m", "property": "sound speeds, the Debye temperature, and rough estimates of the thermal conductivity", "method": {"name": "Christoffel's equation for sound, starting from the crystal as relaxed in r²SCAN+rVV10", "program": "dft", "run_in": "r²SCAN+rVV10", "by_quantity": ["Debye temperature, longitudinal speed of sound, transverse speed of sound: r²SCAN+rVV10, from the elastic constants"], "in_general": "The elastic constants, from strained cells in the ground state's own method, give the speeds and the Debye temperature. Cahill's model gives the conductivity of a glass, and Slack's formula a rough one for the crystal, with no scattering calculated and the anharmonicity guessed from Poisson's ratio. In our test on 51 measured crystals, with r²SCAN's elastic constants, Slack's was typically off by a factor of 2.6, either way. The ground state's own program gives the stresses. Our own scripts fit the elastic constants to them, and apply the published formulas.", "caveats": ["The ground state's runs didn't search the filling of the open d or f shell, so a state of lower energy, perhaps with a gap, may have been missed.", "Its ground states have the 4f electrons of Sm in the valence, without multiplets, so a moment is a spin moment alone. The real Sm²⁺ ion has no moment in its ground state, since its orbital moment cancels its spin. So the magnetic order here isn't real, though in our tests with r²SCAN+U it moved the gap by 0.5 eV."]}, "values": {"longitudinal_sound_speed_of_a_polycrystal_in_km/s": 4.37, "shear_sound_speed_of_a_polycrystal_in_km/s": 2.65, "Debye_mean_of_the_sound_speeds_in_km/s": 2.86, "highest_sound_speed_in_any_direction_in_km/s": 5.12, "lowest_sound_speed_in_any_direction_in_km/s": 2.17, "acoustic_impedance_of_a_polycrystal_in_MRayl": 27.1, "Debye_temperature_from_the_elastic_constants_in_K": 293, "least_lattice_thermal_conductivity_at_300_K_by_Cahill's_model_in_W/(m_K)": 0.6, "lattice_thermal_conductivity_at_300_K_by_Slack's_formula_in_W/(m_K)": null}, "structure": {"cell": {"a": 5.804}, "sites": [["Sm", "4a", 0, 0, 0], ["S", "4b", 0.5, 0.5, 0.5]], "relaxed_in": "r²SCAN+rVV10", "starting_structure": "a measured one from the Crystallography Open Database"}, "notes_on_the_results": {"notes": ["Sound, from the elastic constants by the DFT code's r²SCAN+rVV10: in a polycrystal 4.37 km/s lengthwise and 2.65 in shear, from a bulk modulus of 60.5 GPa, a shear modulus of 43.5 GPa and a density of 6.20 g/cm³. Its acoustic impedance is 27.1 MRayl.", "The three waves' speeds in km/s are 5.12, 2.17 and 2.17 along a. Over all directions they range from 2.17 to 5.12.", "Debye temperature: 293 K, from a mean speed of 2.86 km/s, which is over the single crystal's directions and weights the slowest waves most.", "Cahill's model gives 0.60 W/(m K) at 300 K for the conductivity that its lattice would have as a glass, which is roughly the least that it could have.", "In r²SCAN+rVV10 it is a metal, whose electrons carry and scatter heat, so Slack's estimate is left out."]}, "run_times": {"this_calculation": ["r²SCAN+rVV10 relaxation in a fixed cell for the elastic constants, 3 runs (2 atoms, 20×20×20 k-mesh, spin-polarised, 1 step): 18 to 93 s each on 16 vCPUs (Intel Xeon), summing to 3.4 min."]}}